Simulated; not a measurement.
{"formula": "KRhCdH6", "space_group": "P312", "property": "band gap", "method": {"name": "HSE06, without phonons or spin–orbit coupling, but for the values that name the coupling", "program": "dft", "known_error": "In our tests on 13 compounds of Ru, Rh or Os without moments, to which it gave under 2.3 eV, HSE06's gap was always wider than the measured one, by 0.35 eV on average."}, "notes": ["If this gap lies between the filled and the empty d levels of Rh, excitations within that shell can absorb light far below it.", "HSE06's band edges were sought on its k-mesh, at points where the ground state's bands lie at or near their edges, and where its own levels pointed to a narrower gap. So a place that symmetry doesn't fix is usually taken from those bands, and is only rough.", "Coordinates of k are in the reciprocal axes of the conventional cell."], "values": {"band_gap_eV": 3.26, "gap_type": "indirect", "valence_top_at": "near k = (0, 0, 0.37)", "conduction_bottom_at": "near k = (0.33, 0.33, 0.42)", "least_direct_gap_eV": 4.33, "least_direct_gap_at": "near k = (0.33, 0.33, 0.42)", "band_gap_with_spin_orbit_eV": 3.2}, "structure": {"cell": {"a": 4.881, "c": 5.711}, "sites": [["K", "1a", 0, 0, 0], ["Rh", "1d", "1/3", "2/3", 0.5], ["Cd", "1f", "2/3", "1/3", 0.5], ["H", "6l", 0.0697, 0.3983, 0.3211]], "relaxed_in": "r²SCAN", "starting_structure": "a calculated one from the Alexandria database"}, "ground_state": {"method": "r²SCAN", "program": "dft", "energy_above_hull_meV_per_atom": 0, "band_gap_eV": 2.59, "magnetic_order": "none"}, "notes_on_the_results": {"notes": ["The gap with spin–orbit coupling is HSE06's, less the 0.06 eV that the coupling takes from the gap in r²SCAN on this structure."]}, "run_times": {"this_property": ["HSE06 single point with band energies (9 atoms, 81 k-points, bands at 4 k-points): 8 s on 16 vCPUs (AMD EPYC).", "r²SCAN+SOC single point with band energies (9 atoms, 81 k-points, with a search for the band edges over many further k-points): 11 s on 16 vCPUs (Intel Xeon).", "Together these used 5.1 vCPU-minutes.", "Of these, the runs added for a study of the band edges with spin–orbit coupling (methods run: r²SCAN+SOC) used 2.9 vCPU-minutes.", "A calculation may also rest on runs that weren't added for it."]}}